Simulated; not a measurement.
{"formula": "Ca2LaSb2", "space_group": "P-3m1", "property": "electric field gradients and quadrupole couplings", "method": {"name": "r²SCAN+rVV10", "program": "dft", "known_error": "In our tests on 74 crystals, 83 quadrupole couplings of various elements lay typically 10% from the measured ones, and within 25% four times in five, though small ones can be far off."}, "notes": ["The gradients are for atoms at rest. Vzz is the tensor's principal value of largest size. A coupling is the size of eQVzz/h, for the isotope's tabulated quadrupole moment Q (Stone, IAEA, INDC(NDS)-0833, 2021).", "Spin–orbit coupling is left out, which can move the gradients at and beside Sb. In our tests it moved some heavy elements' by next to nothing, and Bi's in Bi₂Se₃ by over half."], "caution": "Some of these results are doubtful; see the notes after them.", "values": {"sites": {"La": {"Vzz_1e21_V_per_m2": 0.26, "asymmetry": 0.0, "isotope": "139La", "quadrupole_coupling_size_MHz": 1.32, "highest_NQR_line_MHz": 0.283}, "Ca": {"Vzz_1e21_V_per_m2": 0.28, "asymmetry": 0.0, "isotope": "43Ca", "quadrupole_coupling_size_MHz": 0.281, "highest_NQR_line_MHz": 0.06}, "Sb": {"Vzz_1e21_V_per_m2": 2.89, "asymmetry": 0.0, "Vzz_axis": "along c (towards a neighbouring Ca)", "isotope": "121Sb", "quadrupole_coupling_size_MHz": 38.0, "highest_NQR_line_MHz": 11.4}}}, "structure": {"cell": {"a": 4.972, "c": 7.944}, "sites": [["La", "1a", 0, 0, 0], ["Ca", "2d", "1/3", "2/3", 0.3608], ["Sb", "2d", "1/3", "2/3", 0.7747]], "relaxed_in": "r²SCAN+rVV10", "starting_structure": "a guess, made by putting other elements into a known structure and scaling its cell"}, "ground_state": {"method": "r²SCAN+rVV10", "program": "dft", "energy_above_hull_meV_per_atom": 96, "magnetic_order": "none"}, "notes_on_the_results": {"notes": ["By Löwdin's projections, Sb's p orbital along the axis of Vzz holds 1.38 electrons, and the two across it 1.39 each on average. These counts move charge from anions to cations, so they compare only between sites with like neighbours, and to about 0.03 electron. In our tests an imbalance of under 0.2 electron followed the gradient poorly.", "At La and Ca, a coarser mesh of k-points may change the gradient by up to a quarter, or by 0.04 × 10²¹ V/m² where it is small."]}, "run_times": {"this_property": ["r²SCAN+rVV10 single point with electric field gradients, 2 runs (5 atoms): 7 s (1,352 k-points) and 9 s (3,087 k-points) on 16 vCPUs (AMD EPYC).", "r²SCAN+rVV10 single point (5 atoms, 700 k-points): 19 s on 4 vCPUs (AMD EPYC).", "Together these used 5.5 vCPU-minutes."]}}